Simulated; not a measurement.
{"formula": "FeRuTe4", "space_group": "P2/m", "property": "elastic stiffness", "method": {"name": "r²SCAN, from the stresses under strains of about 1% with the atoms relaxed, at 0 K", "program": "dft", "known_error": "In our tests of r²SCAN on semiconductors and insulators without moments, the bulk modulus was typically 6% from the measured one (167 crystals), and the shear modulus 4%, mostly too high (57)."}, "notes": ["The constants are the independent ones, in Voigt's notation, with x along a and y in the plane of a and b.", "The first three moduli are a polycrystal's, as Hill's means of Reuss's and Voigt's bounds, and they give the sound speeds and the Debye temperature. The hydrostatic bulk modulus is a single crystal's, in the limit of zero pressure. The minimum conductivity is Cahill's estimate of what vibrations alone would carry in the same solid fully disordered, at high temperature, and isn't the crystal's.", "An elastically stable crystal can still have unstable vibrations.", "The values leave out spin–orbit coupling."], "caution": "The crystal's structure or ground state is in some doubt; see the notes after the results.", "structure": {"cell": {"a": 5.299, "b": 3.96, "c": 6.347, "beta": 90.15}, "sites": [["Fe", "1a", 0, 0, 0], ["Ru", "1h", 0.5, 0.5, 0.5], ["Te", "2m", 0.2161, 0, 0.3603], ["Te", "2n", 0.2732, 0.5, 0.8695]], "relaxed_in": "r²SCAN", "starting_structure": "a calculated one from the Open Quantum Materials Database"}, "values": {"bulk_modulus_GPa": 105, "shear_modulus_GPa": 76.7, "young_modulus_GPa": 185, "poisson_ratio": 0.21, "elastically_stable": true, "elastic_constants_GPa": {"C11": 187, "C12": 72.0, "C13": 48.1, "C22": 198, "C23": 36.5, "C33": 245, "C44": 55.5, "C55": 99.5, "C66": 83.7, "C15": 2.8, "C25": 10.7, "C35": -10.7, "C46": 5.2}, "density_g_per_cm3": 8.32, "hydrostatic_bulk_modulus_GPa": 105, "bulk_modulus_bounds_GPa": [105, 105], "shear_modulus_bounds_GPa": [74.2, 79.3], "universal_anisotropy_index": 0.35, "bulk_over_shear_modulus": 1.36, "young_moduli_along_x_y_z_GPa": [156, 168, 229], "linear_compressibilities_along_x_y_z_per_TPa": [3.32, 3.3, 2.93], "longitudinal_sound_speed_km_per_s": 4.99, "transverse_sound_speed_km_per_s": 3.04, "mean_sound_speed_km_per_s": 3.36, "debye_temperature_K": 355, "minimum_lattice_thermal_conductivity_W_per_m_K": 0.78}, "ground_state": {"method": "r²SCAN", "program": "dft", "energy_above_hull_meV_per_atom": 20, "magnetic_order": "none"}, "notes_on_the_results": {"notes": ["The remaining notes are on the crystal's structure and ground state.", "In r²SCAN, a gap as narrow as this crystal's is often half the real one, or less."]}, "run_times": {"this_property": ["r²SCAN relaxation in a fixed cell for the elastic constants, 8 runs (6 atoms, 400 k-points): from 14 s to 28 s (both of those: 4 steps) on 16 vCPUs (AMD EPYC), summing to 2.5 min."]}}